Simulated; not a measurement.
{"formula": "SrInBi", "space_group": "P3m1", "property": "electric field gradients and quadrupole couplings", "method": {"name": "r²SCAN+rVV10", "program": "dft", "known_error": "In our tests on 74 crystals, 83 quadrupole couplings of various elements lay typically 10% from the measured ones, and within 25% four times in five, though small ones can be far off."}, "notes": ["The gradients are for atoms at rest. Vzz is the tensor's principal value of largest size. A coupling is the size of eQVzz/h, for the isotope's tabulated quadrupole moment Q (Stone, IAEA, INDC(NDS)-0833, 2021, and for Bi arXiv:2503.19488). The gradients are calculated with harder PAW data than usual, which can change the gradients at elements other than Bi by about a tenth.", "Spin–orbit coupling is left out, which can move the gradients at and beside In and Bi. In our tests it moved some heavy elements' by next to nothing, and Bi's in Bi₂Se₃ by over half.", "The remaining notes are on the crystal's structure and ground state.", "Without spin–orbit coupling, the gap in r²SCAN+rVV10 of a compound of Pb, Bi or Po can be far wider than the real one, as it is in PbTe and Bi₂Te₃.", "With spin–orbit coupling a gap in r²SCAN+rVV10 is usually too narrow, so it needn't be nearer the real one than the gap without."], "structure": {"cell": {"a": 4.722, "c": 5.347}, "sites": [["Sr", "1a", 0, 0, 0], ["In", "1b", "1/3", "2/3", 0.3737], ["Bi", "1c", "2/3", "1/3", 0.6214]], "relaxed_in": "r²SCAN+rVV10", "starting_structure": "a calculated one from the Alexandria database"}, "values": {"sites": {"Sr": {"Vzz_1e21_V_per_m2": 2.5, "asymmetry": 0.0, "isotope": "87Sr", "quadrupole_coupling_size_MHz": 18.4, "highest_NQR_line_MHz": 3.07}, "In": {"Vzz_1e21_V_per_m2": -6.76, "asymmetry": 0.0, "isotope": "115In", "quadrupole_coupling_size_MHz": 126, "highest_NQR_line_MHz": 21.0}, "Bi": {"Vzz_1e21_V_per_m2": -7.03, "asymmetry": 0.0, "Vzz_axis": "along c", "isotope": "209Bi", "quadrupole_coupling_size_MHz": 71.8, "highest_NQR_line_MHz": 12.0}}}, "ground_state": {"method": "r²SCAN+rVV10", "program": "dft", "energy_above_hull_meV_per_atom": 89, "magnetic_order": "none"}, "notes_on_the_results": {"notes": ["By Löwdin's projections, Bi's p orbital along the axis of Vzz holds 1.22 electrons, and the two across it 1.16 each on average. These counts move charge from anions to cations, so they compare only between sites with like neighbours, and to about 0.03 electron. In our tests an imbalance of under 0.2 electron followed the gradient poorly.", "The remaining notes are on the crystal's structure and ground state.", "Another structure of this formula, one from Alexandria in space group Pnma, lies 73 meV per atom below the crystal."]}, "run_times": {"this_property": ["r²SCAN+rVV10 single point with electric field gradients (3 atoms, 448 k-points, 800 eV cutoff): 41 s on 4 vCPUs (Intel Xeon).", "r²SCAN+rVV10 single point (3 atoms, 448 k-points): 16 s on 4 vCPUs (Intel Xeon).", "Together these used 3.8 vCPU-minutes."]}}